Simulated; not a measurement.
{"formula": "BaSrCa2Te4", "space_group": "P2/m", "property": "spin–orbit splittings at the band edges", "method": {"name": "r²SCAN with spin–orbit coupling", "program": "dft", "known_error": "In our tests on 11 semiconductors with no atom heavier than tellurium, r²SCAN's split-off energies were typically 5% under the measured ones (in Carrier and Wei, arXiv:cond-mat/0403409), while its gaps are usually too narrow, and its spin splittings have had only one test against measurement (Sakano et al., arXiv:1205.3005)."}, "notes": ["The bands, and so the gap, were made self-consistent with spin–orbit coupling, with no atom moved.", "The crystal has an inversion, which with time reversal keeps every level twofold, so no band's spins are split.", "Coordinates of k are in the reciprocal axes of the conventional cell.", "The remaining notes are on the crystal's structure and ground state.", "The gap in r²SCAN+rVV10 is typically 20 to 30% too narrow, by our tests.", "With spin–orbit coupling a gap in r²SCAN+rVV10 is usually too narrow, so it needn't be nearer the real one than the gap without."], "values": {"r²SCAN_gap_without_the_coupling_eV": 1.89, "r²SCAN_gap_with_the_coupling_eV": 1.64, "valence_top_at": "Γ", "conduction_bottom_at": "zone-boundary point k = (0.5, 0.5, −0.5)", "valence_spin_splitting_meV": 0, "valence_spin_splitting_coefficient_α_eV_Å": 0, "conduction_spin_splitting_meV": 0, "conduction_spin_splitting_coefficient_α_eV_Å": 0}, "structure": {"cell": {"a": 8.077, "b": 4.66, "c": 8.091, "beta": 109.4}, "sites": [["Ba", "1a", 0, 0, 0], ["Sr", "1e", 0.5, 0.5, 0], ["Ca", "1f", 0, 0.5, 0.5], ["Ca", "1g", 0.5, 0, 0.5], ["Te", "2m", 0.2503, 0, 0.7331], ["Te", "2n", 0.2632, 0.5, 0.2716]], "relaxed_in": "r²SCAN+rVV10", "starting_structure": "a calculated one from the Alexandria database"}, "ground_state": {"method": "r²SCAN+rVV10", "program": "dft", "energy_above_hull_meV_per_atom": 22, "magnetic_order": "none"}, "notes_on_the_results": {"notes": ["Without the coupling, the valence edge at Γ has three levels within 50 meV. With it, the second pair of levels there lies 34 meV lower than the first, and the third 850 meV lower. The closest fit to one threefold level has a split-off energy of 833 meV. That doesn't count as a value, since without the coupling another level lies 796 meV lower, and the coupling here may be strong enough to mingle the two.", "Without the coupling, the conduction edge isn't a threefold level that lies clear of the other bands, so it gets no split-off energy."]}, "run_times": {"this_property": ["r²SCAN single point, 2 runs (8 atoms): 10 s (32 k-points) and 20 s (128 k-points) on 4 vCPUs (AMD EPYC).", "r²SCAN single point with band energies (8 atoms, 32 k-points, bands at 96 k-points): 8 s on 16 vCPUs (AMD EPYC).", "r²SCAN single point with band energies (8 atoms, 32 k-points, bands at 21 k-points): 11 s on 4 vCPUs (AMD EPYC).", "r²SCAN+SOC single point with band energies (8 atoms, 32 k-points, with a search for the band edges over many further k-points): 16 s on 16 vCPUs (AMD EPYC).", "Together these used 9.1 vCPU-minutes."]}}